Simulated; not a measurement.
{"material": "amorphous Ge₅₅Ta₄₅ oxide", "nominal_atomic_percent": {"Ge": 17.05, "O": 68.99, "Ta": 13.95}, "how_its_cells_were_made": "The learned potential PET-MAD-S 1.6 cooled 6 melts of about 100 atoms (starting temperature 3900 to 4300 K) at 85 to 94 K/ps, with its pressure corrected to DFT's, to 45% of their starting temperature, and then to 300 K in a few ps. VASP, in r²SCAN+rVV10 without spin, then relaxed each glass's atoms and volume at 0 K. Springs kept the hot anions from pairing. So fast a quench leaves more disorder than a real glass has, and the composition may really crystallise or unmix.", "cell": "Number 5 of 6. One cell's values scatter about the glass's.", "atoms_in_the_cell": {"Ge": 17, "O": 69, "Ta": 14}, "structure": {"method": "A learned potential's quench, last relaxed in r²SCAN+rVV10 by our DFT code.", "cubic_cell_side_angstrom": 11.338, "positions_angstrom": {"Ge": [[10.81, 6.84, 1.18], [8.24, 9.97, 5.23], [0.73, 8.97, 10.37], [5.05, 6.03, 3.86], [9.32, 0.41, 7.42], [8.32, 1.14, 3.3], [5.26, 11.1, 9.73], [2.39, 6.98, 8.68], [7.12, 10.81, 0.81], [9.83, 11.01, 10.47], [3.22, 10.04, 0.64], [7.18, 2.8, 7.0], [1.68, 3.02, 3.84], [10.09, 7.52, 4.39], [0.93, 1.37, 8.08], [3.79, 3.52, 11.06], [1.11, 4.43, 8.23]], "O": [[9.0, 11.17, 4.19], [3.94, 10.66, 4.9], [7.26, 2.34, 3.95], [5.63, 4.41, 3.52], [7.07, 0.57, 2.16], [1.86, 8.58, 9.13], [4.06, 6.75, 9.01], [1.86, 7.51, 2.0], [3.2, 8.2, 4.58], [2.53, 1.61, 7.43], [2.63, 2.37, 10.37], [0.77, 2.67, 0.9], [1.13, 0.42, 9.51], [6.66, 6.33, 1.81], [6.08, 9.7, 9.12], [9.11, 0.6, 9.16], [5.79, 7.56, 4.26], [4.18, 6.44, 2.35], [9.8, 5.89, 4.85], [7.16, 3.48, 1.36], [1.46, 10.05, 0.23], [10.83, 0.64, 0.15], [11.03, 0.68, 7.06], [1.69, 10.09, 3.35], [4.7, 3.63, 9.57], [7.84, 4.28, 6.39], [2.26, 6.9, 6.94], [9.69, 4.84, 8.32], [9.27, 4.71, 2.34], [4.15, 5.61, 5.3], [9.57, 1.83, 2.31], [8.68, 10.32, 0.25], [4.67, 2.94, 1.07], [3.73, 10.76, 10.46], [7.53, 5.15, 10.46], [2.81, 4.24, 7.71], [2.65, 3.97, 2.7], [10.6, 9.64, 9.72], [3.79, 8.34, 0.36], [4.1, 10.14, 2.18], [6.52, 10.02, 5.19], [1.68, 6.06, 4.05], [1.82, 1.32, 3.8], [0.17, 8.24, 5.09], [3.07, 5.07, 0.22], [8.62, 8.4, 4.56], [2.61, 0.54, 1.31], [6.94, 6.98, 7.98], [1.28, 5.75, 9.36], [4.92, 1.02, 8.6], [6.04, 7.37, 10.68], [0.07, 3.5, 3.44], [0.4, 5.33, 1.44], [5.43, 2.89, 6.79], [2.18, 3.57, 5.38], [0.42, 5.07, 6.73], [10.16, 3.02, 5.81], [8.0, 1.3, 6.62], [7.55, 2.86, 8.76], [8.97, 10.14, 6.81], [6.28, 0.43, 10.99], [9.22, 6.61, 0.59], [10.76, 7.73, 2.73], [0.32, 2.95, 8.7], [0.33, 7.51, 11.19], [9.63, 3.63, 11.25], [4.78, 8.57, 7.02], [6.43, 9.27, 1.33], [4.57, 1.52, 3.29]], "Ta": [[8.71, 4.01, 9.64], [2.34, 5.64, 1.87], [9.76, 4.63, 6.29], [2.32, 5.47, 5.7], [5.45, 7.73, 1.0], [10.52, 3.36, 1.8], [1.55, 8.32, 3.72], [5.85, 2.81, 2.62], [4.05, 2.63, 8.07], [5.64, 7.84, 8.73], [1.37, 1.12, 11.33], [7.94, 5.21, 1.05], [3.26, 0.14, 3.34], [4.88, 9.01, 5.26]]}}, "density": {"method": "The volume that VASP's r²SCAN+rVV10 gave after the learned potential's quench.", "known_error": "It was 4% from the measured density (root mean square) in 45 oxide glasses and dense films.", "g_per_cm3": 5.55}, "thermal_conductivity": {"method": "Calculated by the harmonic theory of Allen and Feldman, in r²SCAN+rVV10 without spin, by our plane-wave PAW DFT code. That relaxed the cell's atoms again at its volume, to 0.003 eV/Å, and found its force constants by perturbation theory, at 500 eV and Γ. They were interpolated to 4×4×4 wavevectors, with the long-ranged forces of the Born charges. A mode's diffusivity sums its couplings to the others by the heat flux, and we gave that sum's delta function a Gaussian's standard deviation of 1.1 meV, which is four spacings of the lower half of the modes. The modes have Bose–Einstein statistics, and the structure is frozen at every temperature. Anharmonicity, the long free paths of sound waves, any electrons' heat and a film's interfaces are left out.", "known_error": "It usually reads low, and it failed its check on films. For about 55 bulk oxide glasses at room temperature, it gave a median 0.8 of the measured value, and 0.65 to 1.1 for eight in ten. About a quarter of those were measured as diffusivities, which we multiplied by our own heat capacities. For 19 oxide and nitride films the median was 0.8 too, but that range was 0.5 to 1.6, and it predicted the changes between one laboratory's films no better than assuming none. In–Zn and In–Ga–Zn oxides read 0.45 to 0.75, and no oxide of Hf or Zr could be checked. Other temperatures are nearly unchecked, and the cold values can be much lower still, as Si₃N₄'s was at 100 K.", "at_300_k_w_per_m_k": 0.569, "along_x_y_and_z_at_300_k_w_per_m_k": [0.624, 0.597, 0.485], "by_temperature_w_per_m_k": {"100 K": 0.333, "150 K": 0.427, "200 K": 0.489, "250 K": 0.534, "300 K": 0.569, "400 K": 0.616, "500 K": 0.645, "600 K": 0.663}}, "dielectric_response": {"method": "Perturbation theory in r²SCAN+rVV10 by our DFT code, on a shifted 2×2×2 mesh, with the ions' part from the harmonic modes at Γ. One soft mode can dominate that part in a cell.", "known_error": "These weren't themselves checked against measurements. In 356 oxide cells both constants were a median 2% above those of a method in VASP, whose static constant erred by about 25% against measured oxides. That one was 1.6 to 1.8 times too high for five of nine films with much La or Zr, and only 0.4 to 0.6 of the four highest measured constants, those of Nb₂O₅, SrTa₂O₆, LaLuO₃ and a bismuth borate.", "electronic_dielectric_constant": 3.34, "static_dielectric_constant": 10.2, "mean_born_charges_e": {"Ge": 3.62, "O": -2.01, "Ta": 5.5}}, "run_times": ["r²SCAN+rVV10 relaxation, perturbation theory with a field and Allen–Feldman sums in our DFT code (100 atoms): 717 s on 16 vCPUs (AMD EPYC)."]}